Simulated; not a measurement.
{"formula": "BiScIn2O6", "space_group": "R3", "property": "large polarons", "method": {"name": "r²SCAN, by Fröhlich's model and Feynman's solution of it, from the band masses, the Born charges and the vibrations at Γ", "program": "dft", "known_error": "In our tests on six simple semiconductors and halides, the electrons' coupling lay within 20% of the value that follows from measurements in five (listed by Devreese, arXiv:cond-mat/0004497) and was half of it in CuCl (whose measured phonon we took from memory), and holes, edges of d or f bands and compounds of Pb, Bi or Po weren't tested."}, "notes": ["Spin–orbit coupling is left out. Where an edge is made of the levels of Bi or In, other than s levels, it can change that carrier's mass severalfold, and the other values change with the mass.", "Masses are in electron masses, at the polar phonons' energy from each band edge, and α is the Fröhlich coupling. The model leaves out short-range forces, which can trap a carrier whatever its α.", "Here k is in the reciprocal vectors of the cell that is given.", "The remaining notes are on the crystal's structure and ground state.", "With spin–orbit coupling a gap in r²SCAN is usually too narrow, so it needn't be nearer the real one than the gap without."], "structure": {"cell": {"a": 5.605, "c": 14.685}, "sites": [["Bi", "3a", 0, 0, 0], ["Sc", "3a", 0, 0, 0.4883], ["In", "3a", 0, 0, 0.2759], ["In", "3a", 0, 0, 0.7814], ["O", "9b", 0.0265, 0.6689, 0.5479], ["O", "9b", 0.0344, 0.2954, 0.3859]], "relaxed_in": "r²SCAN", "starting_structure": "a calculated one from the Alexandria database"}, "values": {"electron_frohlich_coupling": 2.84, "electron_polaron_binding_meV": 192, "electron_polaron_mass_m_e": 2.8, "hole_frohlich_coupling": 4.95, "hole_polaron_binding_meV": 346, "hole_polaron_mass_m_e": null, "mean_longitudinal_polar_phonon_meV": 65}, "ground_state": {"method": "r²SCAN", "program": "dft", "energy_above_hull_meV_per_atom": 78, "magnetic_order": "none"}, "notes_on_the_results": {"notes": ["ε∞ is 5.07 and ε₀ is 24.7, and 1/ε∞ − 1/ε₀, as a mean over directions, is 0.157. The longitudinal polar modes that screen most lie between 46 and 75 meV.", "Electrons, at Γ: the conductivity mass is 1.6, and α uses ⟨√m⟩² = 1.5. Summed over the polar modes, α is 2.84, and with a mean phonon of 65 meV the length √(ħ/2mω) is 6.2 Å. The polaron is bound by 192 meV, and its mass is 2.8. Another valley at the zone-boundary point k = (0, 0, 1.5), 0.13 eV further from the gap, is left out.", "Holes, at a point near k = (0.22, −0.03, 1.33): the conductivity mass is 4.0, and α uses ⟨√m⟩² = 4.6. Summed over the polar modes, α is 4.95, and with a mean phonon of 65 meV the length √(ħ/2mω) is 3.6 Å. The polaron is bound by 346 meV, and its mass is 19. With the band's anisotropy, the coupling adds to the polaron's mass, to first order, as α = 5.92 would in a round band. By direction and band, the masses run from about 1.6 to 13 or more, so one mass stands for them only roughly. The polaron's mass counts as no value, since at so strong a coupling it rises steeply with any error in α, and the carrier may trap itself.", "Each band within 0.12 eV of an edge is calculated out to 0.4 Å⁻¹ from it, and interpolated smoothly between the calculated directions. The conductivity mass is from the carriers' mean squared speed in those bands, by Boltzmann's weights. Their kT is set to two fifths of the phonons' energy, so that a parabolic band's current would be carried at that energy.", "For the coupling and the range of masses, a band is taken as a parabola in each direction, which understates α and the polaron's mass where it flattens further out. Where it doesn't reach the phonons' energy, the parabola is fitted where it comes nearest to that, and is rough. In the coupling, a split-off band counts by its Boltzmann factor at 300 K, or is left out if it's over 0.04 eV away and flat in some direction. A polaron's mass is the conductivity mass times the factor that Feynman's whole solution gives for the ellipsoid that best fits its band.", "The remaining notes are on the crystal's structure and ground state.", "Without spin–orbit coupling, a wide gap in r²SCAN of an oxide of Bi is typically within about 10% of the measured edge of absorption."]}, "run_times": {"this_property": ["r²SCAN DFPT Γ-point phonons, permittivity and Born charges with their ground state (10 atoms, 4×4×4 k-mesh, further k-points of its own for the field's response): 34 s on 16 vCPUs (Intel Xeon).", "r²SCAN single point with band energies, 4 runs (10 atoms, 4×4×4 k-mesh): from 4 s (bands at 3 k-points) to 23 s (bands at 77 k-points) on 4 vCPUs (Intel Xeon), summing to 35 s.", "r²SCAN single point with band energies (10 atoms, 4×4×4 k-mesh, bands at 393 k-points): 16 s on 16 vCPUs (Intel Xeon).", "Together these used 16 vCPU-minutes."]}}